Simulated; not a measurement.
{"formula": "GdCrSeO6", "space_group": "P-31c", "property": "orbital make-up of the electronic states", "method": {"name": "r²SCAN+U (U = 1 eV on Cr), with Löwdin's projections of the states", "program": "our DFT code", "known_error": "In our tests on eleven compounds of Cr to Ni, VASP's U, which acts on other orbitals than our DFT code's, gave the d states 1 to 9 points more of the valence edge, in one made the lowest empty state another band's, and moved the d states' centre up by up to 0.4 eV and the anion's p down by up to 0.6 in the five where those were compared, while another choice of orbitals often changes a share by 10 to 60% of itself."}, "notes": ["Our DFT code projects the states on free atoms' orbitals, made orthogonal by Löwdin's method, and our own script averages over energy, so counts and shares are approximate.", "A shell's centre is the mean energy of the middle 80% of its filled states, over all its element's atoms, and its marks are the means around their 10% and 90% points. Its count includes its share of the bonds, so a formally empty shell has one too.", "What a shell has below the lowest energy that is counted, as in the 2s bands of N, O and F, is left out, so its count can be short.", "r²SCAN puts Gd's filled 4f states about 3 eV too high, and its empty ones too low.", "Energies are from the valence-band top, and states are counted down to −12 eV. A shell may have gaps between its marks, so its centre is a mean and needn't be a level. Weight in a distant band can pull a mark far out, and the centre too.", "The U lowers the filled states of the shell that it acts on and raises the empty ones, so these figures depend on its size.", "The shares of the highest filled and the lowest empty state are means over any states that are degenerate with them. Those within 0.3 eV can differ, since a flatter band nearby can outweigh that state.", "The rest of the states lies in shells that aren't named, such as most elements' outer s, or in no orbital, as between the atoms. Most metals' empty p shells aren't projected on, so their neighbours' counts and shares take in part of that weight.", "The d shell of Gd is wide enough to take in part of the neighbours' states, so its weight in the filled states can be too high.", "These states are calculated without spin–orbit coupling, which would split Gd 4f and Se 4p.", "The remaining notes are on the crystal's structure and ground state.", "In our tests on oxides, the gap in r²SCAN with a U missed measured ones by 0.5 eV on average, and was about as often too wide as too narrow.", "r²SCAN+U can choose the wrong magnetic order, or give one to a crystal that really has none."], "structure": {"cell": {"a": 4.985, "c": 9.812}, "sites": [["Gd", "2b", 0, 0, 0], ["Cr", "2c", "1/3", "2/3", 0.25], ["Se", "2d", "2/3", "1/3", 0.25], ["O", "12i", 0.0248, 0.3813, 0.6453]], "relaxed_in": "r²SCAN+U (U = 1 eV on Cr)", "starting_structure": "a calculated one from the Open Quantum Materials Database"}, "values": {"filled_shells": {"Gd 5d": {"electrons_per_atom": 1.1, "centre_eV": -4.05, "lower_mark_eV": -7.7, "upper_mark_eV": -1.8}, "Gd 4f": {"electrons_per_atom": 7.1, "centre_eV": -3.46, "lower_mark_eV": -3.8, "upper_mark_eV": -2.9}, "Cr 3d": {"electrons_per_atom": 4.1, "centre_eV": -2.0, "lower_mark_eV": -5.3, "upper_mark_eV": -0.1}, "Se 4p": {"electrons_per_atom": 1.4, "centre_eV": -7.14, "lower_mark_eV": -7.4, "upper_mark_eV": -5.7}, "O 2p": {"electrons_per_atom": 4.9, "centre_eV": -3.4, "lower_mark_eV": -6.7, "upper_mark_eV": -1.4}}, "shares_within_0.3_eV_of_the_valence_band_top_percent": {"Cr 3d": 57, "O 2p": 38, "Gd 5d": 1, "Se 4p": 1, "the rest": 3}, "shares_within_0.3_eV_of_the_conduction_band_bottom_percent": {"O 2p": 40, "Gd 5d": 13, "Cr 3d": 13, "Gd 4f": 5, "the rest": 30}, "shares_of_the_highest_filled_state_percent": {"Cr 3d": 55, "O 2p": 40, "Gd 4f": 1, "the rest": 3}, "shares_of_the_lowest_empty_state_percent": {"O 2p": 38, "Gd 5d": 21, "Cr 3d": 12, "the rest": 29}}, "ground_state": {"method": "r²SCAN+U", "program": "our DFT code", "energy_above_hull_meV_per_atom": 42, "magnetic_order": "antiferromagnetic"}, "run_times": {"this_property": ["Our DFT code, r²SCAN+U single point with density of states (36 atoms, 45 k-points, 462-point k-mesh for the density of states, spin-polarised): 2.4 min on 16 vCPUs (AMD EPYC)."]}}